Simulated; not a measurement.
{"formula": "Bi2Ti2O7", "space_group": "C2/m", "property": "infrared spectrum", "method": {"name": "r²SCAN, from the harmonic vibrations at Γ and the Born charges", "program": "dft", "known_error": "In our tests of r²SCAN on 200 measured infrared and Raman lines of 41 crystals, half of the frequencies were within 1.6% and nine in ten within 7%, soft ones worst, but no intensity was compared with a measurement."}, "notes": ["By symmetry, the optical modes are 8Ag + 7Bg, seen in Raman spectra alone; and 6Au + 9Bu, seen in infrared spectra alone.", "The lines are at their harmonic, transverse frequencies. Stability away from Γ wasn't calculated. Only some are described one by one, mostly the strongest. Intensities are areas, averaged over directions and for a mole of the formula as it's written. A relative one has the largest as 100, and is null where symmetry forbids the line. Brackets give the direction of the field that is absorbed. Only the main shares of the kinetic energy are given. A line with no motion named may still stretch bonds.", "The values leave out spin–orbit coupling.", "The remaining notes are on the crystal's structure and ground state.", "With spin–orbit coupling a gap in r²SCAN is usually too narrow, so it needn't be nearer the real one than the gap without."], "caution": "Some of these results are doubtful; see the notes after them.", "values": {"infrared_active_lines": 15, "strongest_line_cm-1": 630, "its_intensity_km_per_mol": 4177, "total_intensity_km_per_mol": 15324, "highest_polar_longitudinal_frequency_cm-1": 871, "lines": [{"frequency_cm-1": 66, "symmetry": "Bg", "relative_intensity": null, "raman_active": true, "kinetic_energy": "Bi 54%, O 23%, Ti 23%"}, {"frequency_cm-1": 101, "symmetry": "Bu (⊥ b)", "relative_intensity": 21, "raman_active": false, "kinetic_energy": "O 46%, Ti 28%, Bi 26%", "motion": "stretches Bi–O"}, {"frequency_cm-1": 191, "symmetry": "Bu (⊥ b)", "relative_intensity": 16, "raman_active": false, "kinetic_energy": "O 83%", "motion": "bends Ti₂O₇ groups"}, {"frequency_cm-1": 225, "symmetry": "Bu (⊥ b)", "relative_intensity": 14, "raman_active": false, "kinetic_energy": "O 66%, Ti 28%", "motion": "bends Ti₂O₇ groups"}, {"frequency_cm-1": 342, "symmetry": "Au (∥ b)", "relative_intensity": 20, "raman_active": false, "kinetic_energy": "O 78%, Ti 22%", "motion": "bends Ti₂O₇ groups"}, {"frequency_cm-1": 353, "symmetry": "Bu (⊥ b)", "relative_intensity": 12, "raman_active": false, "kinetic_energy": "O 85%", "motion": "bends Ti₂O₇ groups"}, {"frequency_cm-1": 563, "symmetry": "Bu (⊥ b)", "relative_intensity": 84, "raman_active": false, "kinetic_energy": "O 66%, Ti 34%", "motion": "stretches Ti–O antisymmetrically"}, {"frequency_cm-1": 630, "symmetry": "Bu (⊥ b)", "relative_intensity": 100, "raman_active": false, "kinetic_energy": "O 70%, Ti 29%", "motion": "stretches Ti–O"}, {"frequency_cm-1": 649, "symmetry": "Au (∥ b)", "relative_intensity": 68, "raman_active": false, "kinetic_energy": "O 73%, Ti 27%", "motion": "stretches Ti–O antisymmetrically"}, {"frequency_cm-1": 831, "symmetry": "Bu (⊥ b)", "relative_intensity": 10, "raman_active": false, "kinetic_energy": "O 97%", "motion": "stretches Ti–O"}], "all_absorbing_lines_cm-1": [101, 118, 150, 164, 191, 205, 225, 309, 342, 353, 497, 563, 630, 649, 831], "their_relative_intensities": [21, 1, 7, 5, 16, 4, 14, 3, 20, 12, 2, 84, 100, 68, 10]}, "structure": {"cell": {"a": 7.599, "b": 8.202, "c": 5.18, "beta": 96.19}, "sites": [["Bi", "4g", 0, 0.2845, 0], ["Ti", "4i", 0.2391, 0, 0.4595], ["O", "2c", 0, 0, 0.5], ["O", "4i", 0.3922, 0, 0.7719], ["O", "8j", 0.2254, 0.3278, 0.7408]], "relaxed_in": "r²SCAN", "starting_structure": "a calculated one from the Alexandria database"}, "ground_state": {"method": "r²SCAN", "program": "dft", "energy_above_hull_meV_per_atom": 47, "magnetic_order": "none"}, "notes_on_the_results": {"notes": ["The second strongest line, at 563 cm⁻¹, is 84% as strong as the strongest, so a small error could make them change places.", "The Born charges, as means over directions and each element's atoms, are 4.64 for Bi, 4.67 for Ti and −2.66 for O.", "The remaining notes are on the crystal's structure and ground state.", "Another structure of this formula, one from the Materials Project in space group Pna2_1, lies 29 meV per atom below the crystal.", "Without spin–orbit coupling, a wide gap in r²SCAN of an oxide of Bi is typically within about 10% of the measured edge of absorption."]}, "run_times": {"this_property": ["r²SCAN DFPT Γ-point phonons, permittivity and Born charges with their ground state (11 atoms, 54 k-points, 96-point k-mesh for the field's response in a reduced basis): 2.1 min on 16 vCPUs (AMD EPYC)."]}}